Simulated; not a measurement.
{"formula": "AgSb2TeSe3", "space_group": "R-3m", "property": "plasma frequency and Fermi velocity", "method": {"name": "r²SCAN+rVV10", "program": "The DFT code and BoltzTraP2 26.3.1", "known_error": "In our tests on 28 metals, its plasma frequencies missed the measured ones by 13% in the median and were mostly too high, most of all in the magnets Fe and FeSn, at 1.7 and 2.6 times the measured."}, "notes": ["BoltzTraP2 interpolated the bands from 65 irreducible k-points. The sums over the Fermi surface are at 300 K, without spin–orbit coupling. The plasma frequency is Drude's, unscreened. All electrons are taken to have one mean free path λ, which isn't calculated. Correlations that make electrons heavier are left out."], "structure": {"cell": {"a": 8.225, "c": 20.486}, "sites": [["Ag", "6c", 0, 0, 0.3946], ["Sb", "3a", 0, 0, 0], ["Sb", "9d", 0.5, 0, 0.5], ["Te", "6c", 0, 0, 0.2577], ["Se", "18h", 0.1578, 0.8422, 0.0876]], "relaxed_in": "r²SCAN+rVV10", "starting_structure": "a calculated one from the Alexandria database"}, "values": {"plasma_frequency_eV": 1.85, "rms_fermi_velocity_1e5_m_per_s": 2.9, "resistivity_times_mean_free_path_1e-16_ohm_m2": 48.6, "lowest_plasma_frequency_eV": 1.83, "highest_plasma_frequency_eV": 1.86, "resistivity_times_mean_free_path_along_best_axis_1e-16_ohm_m2": 45.1, "resistivity_times_mean_free_path_along_worst_axis_1e-16_ohm_m2": 57.4}, "ground_state": {"method": "r²SCAN+rVV10", "program": "dft", "energy_above_hull_meV_per_atom": 78, "magnetic_order": "none"}, "notes_on_the_results": {"notes": ["The plasma frequency is 1.86 eV in the ab plane and 1.83 along c, with a root mean square of 1.85. On their own k-mesh, these sums have 0.45 states per eV and atom at the Fermi level.", "The resistivity times λ is 45.1 × 10⁻¹⁶ Ω m² in the ab plane and 57.4 along c, with a harmonic mean of 48.6."]}, "run_times": {"this_property": ["r²SCAN+rVV10 single point with band energies, 3 runs (14 atoms, 5×5×5 k-mesh): from 12 s (bands at 65 k-points) to 38 s (bands at 320 k-points) on 16 vCPUs (AMD EPYC), summing to 65 s.", "BoltzTraP2, band interpolation and Boltzmann transport, 2 runs (14 atoms, 4 bands): 2 s (32 irreducible k-points) and 2 s (65 irreducible k-points) on 4 vCPUs (AMD EPYC).", "Together these used 18 vCPU-minutes."]}}